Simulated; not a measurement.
{"formula": "BaMgF6", "space_group": "C2/m", "property": "magnetic ordering temperature, exchange couplings and magnons", "method": {"name": "r²SCAN linear response, with a classical Monte Carlo", "program": "The DFT code and UppASD 6.0.2", "known_error": "Our tests had too few crystals with such spins to give its error."}, "notes": ["These values belong to the calculated collinear order, which may well not be the real one, and another order would have others.", "The spins are turned slightly, with all the electrons free to relax, and the energy is mapped on E = −Σ J e·e over pairs of unit vectors, so a positive J favours parallel spins.", "The response is on a k-mesh of 196 points, with 92 empty bands and a smearing of 0.05 eV.", "The Curie–Weiss temperature is much rougher than an ordering temperature, and can have the wrong sign where couplings compete.", "With the same couplings, quantum spins S would have mean-field and Curie–Weiss temperatures (S + 1)/S times as large as these classical ones.", "An element's sites are numbered as they come in the structure.", "The remaining notes are on the crystal's structure and ground state.", "Where the moments lie on non-metals, the gap in r²SCAN can be far narrower than a hybrid functional's.", "r²SCAN can choose the wrong magnetic order, or give one to a crystal that really has none."], "caution": "Some of these results are doubtful; see the notes after them.", "values": {"curie_temperature_K": null}, "structure": {"cell": {"a": 6.707, "b": 8.022, "c": 4.368, "beta": 96.75}, "sites": [["Ba", "2a", 0, 0, 0], ["Mg", "2d", 0, 0.5, 0.5], ["F", "4i", 0.2215, 0, 0.5463], ["F", "8j", 0.0841, 0.3276, 0.8299]], "relaxed_in": "r²SCAN", "starting_structure": "a calculated one from the Alexandria database"}, "ground_state": {"method": "r²SCAN", "program": "dft", "energy_above_hull_meV_per_atom": 87, "magnetic_order": "ferromagnetic", "kind_of_order_is_decided_in_this_method": false}, "notes_on_the_results": {"notes": ["None of the figures below is given as a value, since its spins lie on molecules or small clusters, whose atoms turn together, and the model takes each atom for a spin of its own.", "In this calculation it is an insulator. Its spins are F2 0.50 μB, with what they induce around them.", "The chief couplings in meV, each with the first atom's number of such neighbours: F2–F2 +336.4 (1 at 1.97 Å), −0.9 (1 at 2.77 Å), −0.08 (1 at 2.82 Å), +1.3 (1 at 2.97 Å), +1.0 (1 at 3.39 Å), +0.20 (2 at 3.58 Å).", "All of one atom's couplings add up to: F2 +337 meV. The model fades them out between 7 and 14 Å, and each sum is of the faded ones, though the chief couplings are given whole.", "In the model this order is stable against every small turn, so no spiral, canting or other order lies lower.", "In a classical Monte Carlo (UppASD) it is disordered even at a twenty-fifth of the 1300 K of mean field, so no ordering temperature or magnons are given. Its couplings of over a twentieth of the strongest join the spins only into small groups. The Curie–Weiss temperature is +1300 K for these classical spins.", "The remaining notes are on the crystal's structure and ground state.", "The magnetic order is undecided, since the lowest states are too close to rank with confidence.", "The gap depends on the order: in r²SCAN and on the same k-points, another state, with opposed spins and no net moment, has a gap that is 0.15 eV wider."]}, "run_times": {"this_property": ["r²SCAN single point (8 atoms, 128 k-points, spin-polarised, light settings): 11 s on 4 vCPUs (AMD EPYC).", "r²SCAN single point with exchange couplings (8 atoms, 196 k-points, spin-polarised): 91 s on 16 vCPUs (Intel Xeon).", "UppASD, classical Heisenberg Monte Carlo temperature scan with the model's ground state and spin waves (4 spins and 804 couplings per cell, supercells of some thousands of spins): 8 s on 16 vCPUs (AMD EPYC).", "Together these used 27 vCPU-minutes."]}}